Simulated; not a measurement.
{"formula": "TlBr3", "space_group": "C2/m", "property": "effective masses", "method": {"name": "r²SCAN+rVV10 without spin–orbit coupling or phonons, as the bare bands' conductivity masses, averaged over each edge's carriers at 300 K", "program": "The DFT code and BoltzTraP2 26.3.1", "known_error": "In our tests against HSE06 with spin–orbit coupling, r²SCAN's mean masses were 8% off for the electrons of 12 semiconductors and 13% off for the holes of nine, which were mostly too light."}, "notes": ["The layers lie in the ab plane.", "A carrier's mass is the harmonic mean over directions.", "The distance to the next band is the least at one k-point, among the states within 0.1 eV of the edge.", "Spin–orbit coupling on its heavy atoms can change the masses markedly.", "Coordinates of k are in the reciprocal axes of the conventional cell.", "The remaining notes are on the crystal's structure and ground state.", "The gap of a halide in r²SCAN+rVV10 is typically 25 to 35% too narrow, by our tests."], "caution": "Some of these results are doubtful; see the notes after them.", "values": {"electron_mass_mₑ": 0.62, "electron_masses_by_direction_mₑ": {"at 13° from the normal to the ab plane": 0.5, "at 13° from a": 0.63, "along b": 0.82}, "electron_mass_within_layers_mₑ": 0.71, "electron_density_of_states_mass_mₑ": 0.64, "effective_density_of_conduction_states_at_300_K_per_cm3": 1.3e+19, "conduction_bottom_at": "Γ", "distance_to_the_next_conduction_band_eV": 0.43, "hole_mass_mₑ": 2.3, "hole_masses_by_direction_mₑ": {"at 10° from the normal to the ab plane": 1.4, "at 10° from a": 3.4, "along b": 3.7}, "hole_mass_within_layers_mₑ": 3.5, "hole_density_of_states_mass_mₑ": 5.1, "effective_density_of_valence_states_at_300_K_per_cm3": 2.9e+20, "valence_top_at": "zone-boundary point k = (0, 1, 0)", "distance_to_the_next_valence_band_eV": 0.0}, "structure": {"cell": {"a": 6.866, "b": 11.893, "c": 6.697, "beta": 109.42}, "sites": [["Tl", "4g", 0, 0.1665, 0], ["Br", "4i", 0.2384, 0, 0.2556], ["Br", "8j", 0.2475, 0.1707, 0.7484]], "relaxed_in": "r²SCAN+rVV10", "starting_structure": "a calculated one from the Alexandria database"}, "ground_state": {"method": "r²SCAN+rVV10", "program": "dft", "energy_above_hull_meV_per_atom": 0, "magnetic_order": "none"}, "notes_on_the_results": {"notes": ["HSE06 puts the valence top near k = (0.5, 0.5, −0.17), so the holes' masses may differ from these.", "The remaining notes are on the crystal's structure and ground state.", "Learned potentials relaxed some other structures of this formula and put them higher, and DFT didn't calculate them, so one may still be lower."]}, "run_times": {"this_property": ["r²SCAN+rVV10 single point with band energies, 5 runs (8 atoms, 36 k-points): from 4 s (bands at 68 k-points) to 36 s (bands at 274 k-points) on 16 vCPUs (Intel Xeon), summing to 88 s.", "BoltzTraP2, band interpolation and Boltzmann transport (8 atoms, 8 bands, 600 irreducible k-points): 8 s on 4 vCPUs (Intel Xeon).", "Together these used 24 vCPU-minutes."]}}